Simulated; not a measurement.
{"material": "amorphous Sb₂₉Se₇₁", "family": "selector and phase-change alloys", "design": {"base": "Se", "second": "Sb", "second_percent": 29, "third": null, "third_percent": 0, "fourth": null, "fourth_percent": 0}, "nominal_atomic_percent": {"Sb": 29.0, "Se": 71.0}, "method": "One cell of this glass. A learned potential (a NEP) made a melt of about 100 atoms at 1400 K. The DFT code then cooled it on r²SCAN+rVV10's own forces, from 1200 to 300 K at 14 K/ps under 0.3 GPa, at Γ, with large-core PAW datasets, a cutoff of 300 eV, a smearing of 0.15 eV, steps of 10 fs and a loose convergence of the electrons. It then relaxed the atoms and the volume at 0 K, with its usual datasets. One cell's values scatter about the glass's. The load was chosen to bring six trial glasses near their measured densities when a learned potential cooled them. So fast a quench leaves more disorder than a real glass has, and the composition may really crystallise or unmix. The DFT code calculated the cells in r²SCAN+rVV10 at Γ, without spin. A cell counts as relaxed if no force is over 0.15 eV/Å. A learned potential proposes how the ions follow a strain or a field, and directions in which it slides are pinned. That can leave one cell's modulus a fifth too high. The moduli are Voigt's averages, an upper bound. Neighbours are counted within 0.4 Å of the sum of their covalent radii but not across four-membered rings, and their means are over the atoms. The mean bond length averages each kind of bond's median. The formation energy is from the elements' crystals, in the same build and at the same cutoff but on their own k-meshes, with no correction. The electrons' responses are plain r²SCAN's. ε∞ and the Born charges are by perturbation theory, on a shifted 2×2×2 mesh. The spectrum is the DFT code's, of independent electrons on a 2×2×2 mesh, with the empty bands raised by HSE06's shift. Tauc's line is fitted where α is 100,000 to 400,000 per cm. The index is at 1550 nm, from that spectrum alone. The index leaves out the defects' absorption, below the Tauc gap or under 0.25 eV in r²SCAN. From that cut up to the foot of the range of Tauc's fit, or to 0.2 eV above the cut if that is higher, ε₂ is capped by a curve of Tauc's form, (1 − cut/E)², which is scaled to meet the spectrum there, so that ε₂ falls to zero with no step. That shape is a choice. The cut, and the share of ε₂ that the cap keeps, are the whole glass's. A nearly gapless cell's index can be a fifth from the others'. In plain r²SCAN this cell's gap is 1.33 eV at Γ, but 1.24 eV on the spectrum's mesh, so a gap at Γ overstates its band gap.", "check_against_measurements": "None of these values has been checked against measurements.", "atoms_in_the_cell": {"Sb": 28, "Se": 69}, "density_g_per_cm3": 4.869, "youngs_modulus_gpa": null, "mean_coordination": 2.371, "mean_bond_length_angstrom": 2.561, "formation_energy_ev_per_atom": -0.106, "static_dielectric_constant": 19.288, "refractive_index": 2.999, "tauc_gap_ev": 1.532, "bulk_modulus_gpa": null, "shear_modulus_gpa": null, "electronic_dielectric_constant": 8.996, "hse06_gap_between_levels_at_gamma_ev": 1.799, "failures": [], "structure_relaxed_by_dft": {"cubic_cell_side_angstrom": 14.456, "positions_angstrom": {"Sb": [[2.311, 12.917, 5.893], [2.438, 2.074, 3.545], [10.281, 3.222, 7.351], [13.023, 0.945, 12.916], [11.199, 9.37, 7.569], [6.339, 3.198, 3.855], [13.882, 7.975, 2.835], [7.701, 8.044, 9.001], [10.286, 12.061, 5.765], [2.308, 13.075, 9.608], [8.906, 6.522, 2.262], [2.452, 5.862, 2.526], [9.523, 12.271, 10.014], [11.745, 14.227, 2.202], [5.685, 11.712, 7.978], [14.415, 6.939, 6.763], [0.702, 3.585, 9.187], [4.105, 1.616, 11.654], [5.835, 5.164, 14.349], [11.573, 4.704, 10.358], [3.828, 5.182, 10.952], [8.212, 6.514, 5.953], [4.413, 5.019, 6.425], [7.997, 3.612, 11.001], [11.868, 3.589, 3.475], [0.318, 8.035, 12.474], [5.625, 13.672, 1.165], [7.294, 8.566, 13.76]], "Se": [[5.716, 0.013, 3.712], [2.002, 13.743, 14.073], [11.285, 5.546, 1.852], [1.803, 4.387, 4.594], [2.743, 3.601, 12.694], [4.007, 8.588, 8.911], [1.291, 2.564, 1.23], [11.696, 7.077, 11.452], [12.572, 14.087, 10.647], [6.647, 2.712, 12.971], [13.694, 3.646, 11.378], [6.058, 11.182, 1.813], [6.725, 5.368, 7.759], [12.593, 6.905, 4.957], [6.97, 6.396, 12.321], [10.566, 9.516, 3.388], [13.396, 4.617, 7.548], [0.147, 13.258, 4.498], [3.589, 9.228, 6.727], [5.598, 5.755, 4.205], [9.402, 12.942, 2.716], [9.724, 10.873, 1.617], [4.134, 10.367, 13.87], [13.441, 8.584, 8.546], [1.67, 0.623, 11.086], [8.026, 12.823, 7.983], [7.467, 11.723, 11.652], [9.425, 4.021, 5.024], [7.187, 13.977, 12.347], [1.611, 10.554, 6.812], [7.911, 4.341, 1.237], [12.809, 10.54, 0.069], [9.857, 6.665, 8.08], [10.318, 1.934, 2.176], [4.869, 2.513, 5.964], [4.998, 11.02, 3.895], [9.639, 7.903, 0.191], [12.898, 6.57, 13.438], [4.499, 2.616, 2.031], [5.884, 7.636, 1.204], [3.604, 8.709, 12.221], [0.563, 9.687, 0.059], [7.432, 9.149, 6.731], [1.737, 5.921, 9.566], [6.452, 12.572, 4.914], [0.746, 11.859, 2.709], [1.038, 14.261, 7.666], [10.556, 0.137, 5.185], [11.782, 12.024, 7.899], [11.97, 1.331, 6.624], [12.308, 10.554, 12.24], [12.23, 10.893, 4.305], [1.895, 8.077, 3.755], [13.72, 12.11, 11.117], [2.528, 6.989, 13.448], [4.553, 3.075, 9.538], [13.403, 2.258, 1.486], [11.409, 13.65, 14.065], [3.707, 12.428, 12.899], [8.213, 1.818, 7.861], [5.57, 10.202, 10.126], [9.832, 9.621, 9.884], [4.708, 13.921, 9.017], [2.554, 13.118, 1.816], [0.039, 5.805, 1.562], [9.119, 1.423, 10.023], [8.005, 13.758, 0.111], [10.553, 1.661, 13.119], [10.145, 4.087, 12.541]]}}, "notes_on_the_results": {"why_null": "Values of youngs_modulus_gpa, bulk_modulus_gpa and shear_modulus_gpa that aren't known to be sound are left out."}, "run_times": ["melt and quench on a learned NEP in LAMMPS, and an anneal on PET-MAD-S 1.6, of which only 4 hot melts are used here, 6 runs (97 to 103 atoms): 684 to 1,301 s each on 4 vCPUs (AMD EPYC, Intel Xeon).", "r²SCAN+rVV10 dynamics in the DFT code, for one of a quench's four stages, 16 runs (97 to 103 atoms): 2,446 to 9,288 s each on 16 vCPUs (AMD EPYC, Intel Xeon).", "r²SCAN+rVV10 relaxation, 4 runs (97 to 103 atoms): 114 to 489 s each on 8 vCPUs (Intel Xeon).", "r²SCAN+rVV10 elastic constants in the DFT code, with the ions' moves proposed by the learned potential PET-MAD-S 1.6, 4 runs (97 to 103 atoms): 211 to 526 s each on 16 vCPUs (AMD EPYC, Intel Xeon).", "r²SCAN optical spectrum and HSE06 levels in the DFT code, 4 runs (97 to 103 atoms): 168 to 490 s each on 16 vCPUs (Intel Xeon).", "r²SCAN response to a field in the DFT code, 4 runs (97 to 103 atoms): 324 to 826 s each on 16 vCPUs (AMD EPYC, Intel Xeon).", "r²SCAN+rVV10 force constants in the DFT code, along moves proposed by the learned potential PET-MAD-S 1.6, 4 runs (97 to 103 atoms): 162 to 596 s each on 16 vCPUs (AMD EPYC, Intel Xeon)."]}